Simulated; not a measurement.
{"material": "amorphous Ca₀.₅Sn₀.₅O₁.₀₉N₀.₂₇ on GaN", "family": "amorphous insulators on GaN and silicon carbide", "design": {"channel": "GaN", "host": "Ca", "guest": "Sn", "share": 0.5, "nitrogen": 0.2}, "what": "one periodic stack of amorphous Ca₀.₅Sn₀.₅O₁.₀₉N₀.₂₇ and GaN(0001), with two interfaces", "formula": "Ca26Ga120Sn26H18N136O63", "method": "Quenched from the melt with the learned potential PET-MAD, and partly relaxed in r²SCAN with the channel's inner planes held. The barriers use this stack's line-up, HSE06 edges for the channel, and dielectric-dependent PBE0 edges for the vibrating glass. The channel is two mirrored halves, whose backs are capped with hydrogen and face each other across a gap.", "check_against_measurements": {"summary": "Barriers for holes were compared with 18 photoemission values from three groups, mostly of simple oxides on GaN. A change of insulator within one group's values was 0.63 eV off, against 1.03 eV for predicting no change, but among the metal oxides alone it was hardly better than predicting no change. Barriers for electrons failed the same check (1.6 eV off, no better than no change), and oxynitrides, the interface's own dipole and the other properties are unchecked.", "properties": {"barrier for holes": {"bar": "missed, with an error in a change of 0.63 eV, where 0.5 was allowed and predicting no change gives 1.03", "least_change_taken_as_resolved": "0.65 eV"}}, "failed": {"barrier for electrons": "an error in a change of 1.63 eV, against a bar of 0.50 and 1.60 for predicting no change"}}, "caveats": ["By our own rule, a cell is partly crystallised if its cations' strongest Bragg peak is over half a perfect crystal's. Glassy ones have 0.15 to 0.4 of it, and some lie between.", "The hybrid's gaps of these glasses can miss those of real films by about 2 eV either way. Silica's is 9.9 eV against a measured 8.9 (Afanas'ev and Stesmans, 2000), and MgO's barriers on GaN are 2.3 eV for holes and 0.1 for electrons, against a measured 1.2 and 2.8 (Supardan and colleagues, 2019)."], "caution": "Some of these results are doubtful; see the notes after them.", "quench_ps": 13.8, "partly_crystallised": false, "strongest_bragg_peak_of_the_cations": 0.324, "barriers_ev": {"electrons": -0.276, "holes": -0.444}, "r2scan_gap_at_one_k_point_ev": 1.093, "largest_force_left_ev_angstrom": 0.125, "structure_from_learned_potential": {"lattice_angstrom": [[9.567, 5.524, 0.0], [-9.567, 5.524, 0.0], [0.0, 0.0, 50.65]], "sites_fractional": [["Ga", 0.9962, 0.4971, 0.5546], ["Ga", 0.1657, 0.8362, 0.5545], ["Ga", 0.002, 0.0027, 0.5535], ["Ga", 0.158, 0.3298, 0.5557], ["Ga", 0.3298, 0.6674, 0.5591], ["Ga", 0.335, 0.1656, 0.5558], ["Ga", 0.4984, 0.4992, 0.5468], ["Ga", 0.665, 0.8341, 0.5534], ["Ga", 0.4986, 0.0004, 0.5531], ["Ga", 0.6689, 0.3328, 0.5529], ["Ga", 0.8338, 0.6643, 0.5535], ["Ga", 0.8298, 0.1635, 0.5549], ["N", 0.1663, 0.6671, 0.5424], ["N", 0.3315, 0.0007, 0.541], ["N", 0.1702, 0.1691, 0.5422], ["N", 0.3299, 0.5002, 0.543], ["N", 0.496, 0.8294, 0.5422], ["N", 0.4988, 0.332, 0.541], ["N", 0.6663, 0.6669, 0.5408], ["N", 0.8327, 0.9984, 0.5412], ["N", 0.6659, 0.1655, 0.5405], ["N", 0.8319, 0.5001, 0.5405], ["N", 0.9982, 0.8332, 0.5411], ["N", 0.9957, 0.331, 0.5409], ["Ga", 0.1669, 0.6668, 0.5038], ["Ga", 0.3327, 0.9998, 0.5029], ["Ga", 0.1677, 0.1674, 0.5034], ["Ga", 0.33, 0.5005, 0.503], ["Ga", 0.4984, 0.832, 0.5034], ["Ga", 0.4996, 0.3308, 0.502], ["Ga", 0.6687, 0.6686, 0.5019], ["Ga", 0.8337, 0.0006, 0.5028], ["Ga", 0.6672, 0.1662, 0.5026], ["Ga", 0.8339, 0.5001, 0.5025], ["Ga", 0.0005, 0.8336, 0.5028], ["Ga", 0.9989, 0.3329, 0.503], ["N", 0.0, 0.5, 0.49], ["N", 0.1667, 0.8333, 0.49], ["N", 0.0, 0.0, 0.49], ["N", 0.1667, 0.3333, 0.49], ["N", 0.3333, 0.6667, 0.49], ["N", 0.3333, 0.1667, 0.49], ["N", 0.5, 0.5, 0.49], ["N", 0.6667, 0.8333, 0.49], ["N", 0.5, 0.0, 0.49], ["N", 0.6667, 0.3333, 0.49], ["N", 0.8333, 0.6667, 0.49], ["N", 0.8333, 0.1667, 0.49], ["Ga", 0.0, 0.5, 0.4514], ["Ga", 0.1667, 0.8333, 0.4514], ["Ga", 0.0, 0.0, 0.4514], ["Ga", 0.1667, 0.3333, 0.4514], ["Ga", 0.3333, 0.6667, 0.4514], ["Ga", 0.3333, 0.1667, 0.4514], ["Ga", 0.5, 0.5, 0.4514], ["Ga", 0.6667, 0.8333, 0.4514], ["Ga", 0.5, 0.0, 0.4514], ["Ga", 0.6667, 0.3333, 0.4514], ["Ga", 0.8333, 0.6667, 0.4514], ["Ga", 0.8333, 0.1667, 0.4514], ["N", 0.1667, 0.6667, 0.4388], ["N", 0.3333, 1.0, 0.4388], ["N", 0.1667, 0.1667, 0.4388], ["N", 0.3333, 0.5, 0.4388], ["N", 0.5, 0.8333, 0.4388], ["N", 0.5, 0.3333, 0.4388], ["N", 0.6667, 0.6667, 0.4388], ["N", 0.8333, 1.0, 0.4388], ["N", 0.6667, 0.1667, 0.4388], ["N", 0.8333, 0.5, 0.4388], ["N", 0.0, 0.8333, 0.4388], ["N", 1.0, 0.3333, 0.4388], ["Ga", 0.1667, 0.6667, 0.4001], ["Ga", 0.3333, 1.0, 0.4001], ["Ga", 0.1667, 0.1667, 0.4001], ["Ga", 0.3333, 0.5, 0.4001], ["Ga", 0.5, 0.8333, 0.4001], ["Ga", 0.5, 0.3333, 0.4001], ["Ga", 0.6667, 0.6667, 0.4001], ["Ga", 0.8333, 1.0, 0.4001], ["Ga", 0.6667, 0.1667, 0.4001], ["Ga", 0.8333, 0.5, 0.4001], ["Ga", 0.0, 0.8333, 0.4001], ["Ga", 1.0, 0.3333, 0.4001], ["N", 0.0, 0.5, 0.3875], ["N", 0.1667, 0.8333, 0.3875], ["N", 0.0, 0.0, 0.3875], ["N", 0.1667, 0.3333, 0.3875], ["N", 0.3333, 0.6667, 0.3875], ["N", 0.3333, 0.1667, 0.3875], ["N", 0.5, 0.5, 0.3875], ["N", 0.6667, 0.8333, 0.3875], ["N", 0.5, 0.0, 0.3875], ["N", 0.6667, 0.3333, 0.3875], ["N", 0.8333, 0.6667, 0.3875], ["N", 0.8333, 0.1667, 0.3875], ["Ga", 0.0, 0.5, 0.3488], ["Ga", 0.1667, 0.8333, 0.3488], ["Ga", 0.0, 0.0, 0.3488], ["Ga", 0.1667, 0.3333, 0.3488], ["Ga", 0.3333, 0.6667, 0.3488], ["Ga", 0.3333, 0.1667, 0.3488], ["Ga", 0.5, 0.5, 0.3488], ["Ga", 0.6667, 0.8333, 0.3488], ["Ga", 0.5, 0.0, 0.3488], ["Ga", 0.6667, 0.3333, 0.3488], ["Ga", 0.8333, 0.6667, 0.3488], ["Ga", 0.8333, 0.1667, 0.3488], ["N", 0.1667, 0.6667, 0.3362], ["N", 0.3333, 1.0, 0.3362], ["N", 0.1667, 0.1667, 0.3362], ["N", 0.3333, 0.5, 0.3362], ["N", 0.5, 0.8333, 0.3362], ["N", 0.5, 0.3333, 0.3362], ["N", 0.6667, 0.6667, 0.3362], ["N", 0.8333, 1.0, 0.3362], ["N", 0.6667, 0.1667, 0.3362], ["N", 0.8333, 0.5, 0.3362], ["N", 0.0, 0.8333, 0.3362], ["N", 1.0, 0.3333, 0.3362], ["H", 0.3333, 1.0, 0.3161], ["H", 0.1667, 0.1667, 0.3161], ["H", 0.3333, 0.5, 0.3161], ["H", 0.5, 0.8333, 0.3161], ["H", 0.6667, 0.6667, 0.3161], ["H", 0.6667, 0.1667, 0.3161], ["H", 0.8333, 0.5, 0.3161], ["H", 0.0, 0.8333, 0.3161], ["H", 1.0, 0.3333, 0.3161], ["Ga", 0.0023, 0.4979, 0.9978], ["Ga", 0.1658, 0.8334, 0.9969], ["Ga", 0.0001, 0.9963, 0.0001], ["Ga", 0.1743, 0.3315, 0.9985], ["Ga", 0.3322, 0.6607, 0.0009], ["Ga", 0.3353, 0.1628, 0.0001], ["Ga", 0.5018, 0.4979, 0.0008], ["Ga", 0.6625, 0.8274, 0.9975], ["Ga", 0.4947, 0.9905, 0.0009], ["Ga", 0.6689, 0.3282, 0.0003], ["Ga", 0.8337, 0.6592, 0.9998], ["Ga", 0.8302, 0.1633, 0.0064], ["N", 0.1652, 0.6648, 0.0116], ["N", 0.3309, 0.9964, 0.013], ["N", 0.1675, 0.1625, 0.0124], ["N", 0.3336, 0.4954, 0.0137], ["N", 0.5003, 0.8272, 0.0129], ["N", 0.5019, 0.3301, 0.0127], ["N", 0.6687, 0.6656, 0.0126], ["N", 0.83, 0.9949, 0.0122], ["N", 0.6624, 0.1588, 0.0143], ["N", 0.8362, 0.4947, 0.0128], ["N", 0.9985, 0.8293, 0.0125], ["N", 0.0025, 0.3303, 0.0113], ["Ga", 0.1663, 0.6674, 0.0503], ["Ga", 0.332, 0.999, 0.051], ["Ga", 0.1671, 0.1663, 0.0508], ["Ga", 0.3336, 0.4996, 0.0514], ["Ga", 0.5006, 0.8324, 0.0511], ["Ga", 0.5, 0.3329, 0.0511], ["Ga", 0.6673, 0.6668, 0.0508], ["Ga", 0.8326, 0.997, 0.0514], ["Ga", 0.6645, 0.1658, 0.0524], ["Ga", 0.8342, 0.4998, 0.0509], ["Ga", 0.0005, 0.8324, 0.0506], ["Ga", 0.0026, 0.3355, 0.0511], ["N", 0.0, 0.5, 0.0639], ["N", 0.1667, 0.8333, 0.0639], ["N", 0.0, 0.0, 0.0639], ["N", 0.1667, 0.3333, 0.0639], ["N", 0.3333, 0.6667, 0.0639], ["N", 0.3333, 0.1667, 0.0639], ["N", 0.5, 0.5, 0.0639], ["N", 0.6667, 0.8333, 0.0639], ["N", 0.5, 0.0, 0.0639], ["N", 0.6667, 0.3333, 0.0639], ["N", 0.8333, 0.6667, 0.0639], ["N", 0.8333, 0.1667, 0.0639], ["Ga", 0.0, 0.5, 0.1026], ["Ga", 0.1667, 0.8333, 0.1026], ["Ga", 0.0, 0.0, 0.1026], ["Ga", 0.1667, 0.3333, 0.1026], ["Ga", 0.3333, 0.6667, 0.1026], ["Ga", 0.3333, 0.1667, 0.1026], ["Ga", 0.5, 0.5, 0.1026], ["Ga", 0.6667, 0.8333, 0.1026], ["Ga", 0.5, 0.0, 0.1026], ["Ga", 0.6667, 0.3333, 0.1026], ["Ga", 0.8333, 0.6667, 0.1026], ["Ga", 0.8333, 0.1667, 0.1026], ["N", 0.1667, 0.6667, 0.1152], ["N", 0.3333, 1.0, 0.1152], ["N", 0.1667, 0.1667, 0.1152], ["N", 0.3333, 0.5, 0.1152], ["N", 0.5, 0.8333, 0.1152], ["N", 0.5, 0.3333, 0.1152], ["N", 0.6667, 0.6667, 0.1152], ["N", 0.8333, 1.0, 0.1152], ["N", 0.6667, 0.1667, 0.1152], ["N", 0.8333, 0.5, 0.1152], ["N", 0.0, 0.8333, 0.1152], ["N", 1.0, 0.3333, 0.1152], ["Ga", 0.1667, 0.6667, 0.1538], ["Ga", 0.3333, 1.0, 0.1538], ["Ga", 0.1667, 0.1667, 0.1538], ["Ga", 0.3333, 0.5, 0.1538], ["Ga", 0.5, 0.8333, 0.1538], ["Ga", 0.5, 0.3333, 0.1538], ["Ga", 0.6667, 0.6667, 0.1538], ["Ga", 0.8333, 1.0, 0.1538], ["Ga", 0.6667, 0.1667, 0.1538], ["Ga", 0.8333, 0.5, 0.1538], ["Ga", 0.0, 0.8333, 0.1538], ["Ga", 1.0, 0.3333, 0.1538], ["N", 0.0, 0.5, 0.1665], ["N", 0.1667, 0.8333, 0.1665], ["N", 0.0, 0.0, 0.1665], ["N", 0.1667, 0.3333, 0.1665], ["N", 0.3333, 0.6667, 0.1665], ["N", 0.3333, 0.1667, 0.1665], ["N", 0.5, 0.5, 0.1665], ["N", 0.6667, 0.8333, 0.1665], ["N", 0.5, 0.0, 0.1665], ["N", 0.6667, 0.3333, 0.1665], ["N", 0.8333, 0.6667, 0.1665], ["N", 0.8333, 0.1667, 0.1665], ["Ga", 0.0, 0.5, 0.2051], ["Ga", 0.1667, 0.8333, 0.2051], ["Ga", 0.0, 0.0, 0.2051], ["Ga", 0.1667, 0.3333, 0.2051], ["Ga", 0.3333, 0.6667, 0.2051], ["Ga", 0.3333, 0.1667, 0.2051], ["Ga", 0.5, 0.5, 0.2051], ["Ga", 0.6667, 0.8333, 0.2051], ["Ga", 0.5, 0.0, 0.2051], ["Ga", 0.6667, 0.3333, 0.2051], ["Ga", 0.8333, 0.6667, 0.2051], ["Ga", 0.8333, 0.1667, 0.2051], ["N", 0.1667, 0.6667, 0.2177], ["N", 0.3333, 1.0, 0.2177], ["N", 0.1667, 0.1667, 0.2177], ["N", 0.3333, 0.5, 0.2177], ["N", 0.5, 0.8333, 0.2177], ["N", 0.5, 0.3333, 0.2177], ["N", 0.6667, 0.6667, 0.2177], ["N", 0.8333, 1.0, 0.2177], ["N", 0.6667, 0.1667, 0.2177], ["N", 0.8333, 0.5, 0.2177], ["N", 0.0, 0.8333, 0.2177], ["N", 1.0, 0.3333, 0.2177], ["H", 0.3333, 1.0, 0.2379], ["H", 0.1667, 0.1667, 0.2379], ["H", 0.3333, 0.5, 0.2379], ["H", 0.5, 0.8333, 0.2379], ["H", 0.6667, 0.6667, 0.2379], ["H", 0.6667, 0.1667, 0.2379], ["H", 0.8333, 0.5, 0.2379], ["H", 0.0, 0.8333, 0.2379], ["H", 1.0, 0.3333, 0.2379], ["N", 0.9793, 0.4959, 0.5916], ["Sn", 0.8678, 0.9937, 0.8877], ["Sn", 0.5259, 0.1483, 0.946], ["Ca", 0.4161, 0.4093, 0.7247], ["Sn", 0.6423, 0.2804, 0.8927], ["O", 0.9251, 0.0723, 0.7066], ["O", 0.9848, 0.0035, 0.7586], ["O", 0.4912, 0.0286, 0.6989], ["Sn", 0.2673, 0.8443, 0.8506], ["O", 0.2583, 0.2287, 0.6442], ["O", 0.7538, 0.0638, 0.8249], ["O", 0.848, 0.2869, 0.6943], ["Ca", 0.2589, 0.4001, 0.8854], ["O", 0.1675, 0.8502, 0.9615], ["Sn", 0.3291, 0.605, 0.6898], ["O", 0.0138, 0.3106, 0.7486], ["O", 0.8771, 0.8545, 0.6428], ["Sn", 0.9149, 0.3787, 0.7756], ["Sn", 0.9559, 0.3183, 0.6103], ["O", 0.2038, 0.2273, 0.9159], ["O", 0.2774, 0.8851, 0.7542], ["O", 0.7628, 0.389, 0.799], ["O", 0.0709, 0.9036, 0.7052], ["O", 0.1247, 0.4764, 0.9043], ["O", 0.7022, 0.5812, 0.8267], ["Sn", 0.3946, 0.9153, 0.6662], ["N", 0.2301, 0.9393, 0.6604], ["Ca", 0.1946, 0.6923, 0.9381], ["O", 0.1918, 0.325, 0.963], ["O", 0.1343, 0.3255, 0.5911], ["O", 0.67, 0.8248, 0.5902], ["Ca", 0.813, 0.009, 0.7834], ["O", 0.0839, 0.724, 0.9024], ["N", 0.9288, 0.9316, 0.8543], ["N", 0.4748, 0.9261, 0.8544], ["O", 0.005, 0.9967, 0.59], ["O", 0.8172, 0.3233, 0.6373], ["O", 0.1589, 0.8412, 0.5912], ["Ca", 0.6506, 0.2284, 0.6714], ["Ca", 0.5246, 0.8568, 0.6156], ["N", 0.3244, 0.6658, 0.5972], ["Ca", 0.7593, 0.5267, 0.721], ["N", 0.5902, 0.0979, 0.9111], ["O", 0.5894, 0.4914, 0.756], ["Ca", 0.0283, 0.297, 0.9317], ["O", 0.5355, 0.0476, 0.6398], ["Sn", 0.1461, 0.6697, 0.6067], ["N", 0.1953, 0.9617, 0.8668], ["Sn", 0.8266, 0.4793, 0.9448], ["O", 0.5521, 0.373, 0.6944], ["Ca", 0.3029, 0.0376, 0.7182], ["Sn", 0.8502, 0.1876, 0.7256], ["O", 0.8624, 0.6208, 0.6812], ["Ca", 0.5761, 0.8771, 0.7125], ["O", 0.708, 0.0219, 0.7461], ["Ca", 0.0881, 0.2135, 0.6715], ["O", 0.5038, 0.2871, 0.9197], ["O", 0.0462, 0.5831, 0.777], ["Sn", 0.3624, 0.3422, 0.9406], ["Ca", 0.1572, 0.0131, 0.9363], ["O", 0.3827, 0.7086, 0.7915], ["O", 0.1945, 0.6436, 0.8566], ["Sn", 0.7786, 0.4617, 0.8368], ["O", 0.5035, 0.0078, 0.5889], ["Ca", 0.7025, 0.7023, 0.6691], ["Sn", 0.4827, 0.6696, 0.9425], ["Ca", 0.9827, 0.4601, 0.6674], ["O", 0.5108, 0.0737, 0.7972], ["Ca", 0.697, 0.7797, 0.835], ["O", 0.6658, 0.8575, 0.8826], ["O", 0.4972, 0.5008, 0.9645], ["Sn", 0.5301, 0.9169, 0.893], ["Ca", 0.9572, 0.2338, 0.8425], ["O", 0.5303, 0.5481, 0.6426], ["Ca", 0.7864, 0.4936, 0.6197], ["O", 0.3566, 0.1663, 0.5921], ["O", 0.1734, 0.2581, 0.8501], ["N", 0.8289, 0.4359, 0.9059], ["O", 0.9045, 0.7263, 0.7474], ["Sn", 0.4375, 0.3664, 0.6618], ["Ca", 0.765, 0.6159, 0.7831], ["N", 0.6638, 0.8226, 0.9591], ["O", 0.9179, 0.6319, 0.8603], ["Sn", 0.8399, 0.8375, 0.6053], ["O", 0.9358, 0.4207, 0.8478], ["O", 0.0849, 0.3686, 0.6421], ["Ca", 0.0843, 0.8769, 0.7762], ["O", 0.7128, 0.7675, 0.7126], ["O", 0.8198, 0.6649, 0.59], ["N", 0.4613, 0.7735, 0.6665], ["O", 0.4257, 0.5145, 0.9166], ["O", 0.4109, 0.7643, 0.9165], ["O", 0.0204, 0.324, 0.801], ["Sn", 0.5264, 0.172, 0.6097], ["Ca", 0.1803, 0.0314, 0.6197], ["Sn", 0.9083, 0.8915, 0.7254], ["O", 0.9175, 0.1861, 0.8906], ["O", 0.8216, 0.1501, 0.5908], ["N", 0.3864, 0.65, 0.7286], ["O", 0.7111, 0.7877, 0.7912], ["Ca", 0.2959, 0.4523, 0.6209], ["O", 0.9832, 0.99, 0.9639], ["Ca", 0.1782, 0.6506, 0.7387], ["O", 0.0371, 0.6495, 0.6399], ["Sn", 0.3757, 0.8789, 0.786], ["Sn", 0.1343, 0.069, 0.8414], ["N", 0.2975, 0.4092, 0.6861], ["Sn", 0.9944, 0.8113, 0.88], ["Sn", 0.0592, 0.7676, 0.6745], ["O", 0.2186, 0.8281, 0.8117], ["O", 0.0025, 0.4891, 0.9606], ["O", 0.1504, 0.6522, 0.6934], ["N", 0.6933, 0.304, 0.9646], ["Ca", 0.5318, 0.6738, 0.7635], ["O", 0.1459, 0.0676, 0.8032], ["O", 0.3559, 0.1728, 0.9625], ["Sn", 0.603, 0.1018, 0.8332], ["O", 0.4841, 0.9798, 0.9654], ["O", 0.7679, 0.3202, 0.747], ["Ca", 0.152, 0.2132, 0.7697], ["O", 0.3329, 0.2068, 0.7473], ["Sn", 0.0162, 0.5371, 0.8823], ["Ca", 0.5517, 0.2722, 0.768], ["N", 0.9294, 0.8844, 0.9115], ["Sn", 0.8332, 0.8117, 0.947], ["N", 0.6202, 0.2742, 0.8525], ["O", 0.5542, 0.3041, 0.6399], ["N", 0.8338, 0.6459, 0.9624], ["O", 0.6627, 0.3336, 0.5887], ["Ca", 0.1588, 0.5655, 0.8132], ["O", 0.3268, 0.6437, 0.9652]]}, "structure_after_r2scan": {"lattice_angstrom": [[9.567, 5.524, 0.0], [-9.567, 5.524, 0.0], [0.0, 0.0, 50.65]], "sites_fractional": [["Ga", 0.9969, 0.498, 0.5545], ["Ga", 0.1658, 0.8372, 0.5543], ["Ga", 0.0016, 0.0031, 0.5535], ["Ga", 0.1583, 0.3304, 0.5558], ["Ga", 0.3301, 0.6688, 0.5587], ["Ga", 0.3356, 0.1663, 0.5555], ["Ga", 0.4987, 0.4997, 0.5471], ["Ga", 0.6657, 0.8347, 0.5534], ["Ga", 0.4987, 0.0013, 0.5534], ["Ga", 0.6694, 0.3333, 0.5528], ["Ga", 0.8339, 0.6649, 0.553], ["Ga", 0.8305, 0.1648, 0.5552], ["N", 0.1664, 0.6682, 0.5422], ["N", 0.3319, 0.0013, 0.541], ["N", 0.1701, 0.1694, 0.5423], ["N", 0.3301, 0.5008, 0.543], ["N", 0.4971, 0.8309, 0.5423], ["N", 0.4996, 0.3327, 0.541], ["N", 0.6665, 0.6676, 0.5408], ["N", 0.833, 0.9999, 0.5413], ["N", 0.6665, 0.166, 0.5406], ["N", 0.8326, 0.5006, 0.5405], ["N", 0.9983, 0.8342, 0.541], ["N", 0.9961, 0.3315, 0.5411], ["Ga", 0.1668, 0.667, 0.5037], ["Ga", 0.3329, 0.9999, 0.5029], ["Ga", 0.1676, 0.1674, 0.5034], ["Ga", 0.33, 0.5005, 0.5031], ["Ga", 0.4987, 0.8325, 0.5035], ["Ga", 0.4997, 0.331, 0.5021], ["Ga", 0.6686, 0.6687, 0.5019], ["Ga", 0.8337, 0.0009, 0.5029], ["Ga", 0.6673, 0.1661, 0.5027], ["Ga", 0.834, 0.5001, 0.5025], ["Ga", 0.0006, 0.8338, 0.5027], ["Ga", 0.9988, 0.3329, 0.5031], ["N", 0.0, 0.5, 0.49], ["N", 0.1667, 0.8333, 0.49], ["N", 0.0, 0.0, 0.49], ["N", 0.1667, 0.3333, 0.49], ["N", 0.3333, 0.6667, 0.49], ["N", 0.3333, 0.1667, 0.49], ["N", 0.5, 0.5, 0.49], ["N", 0.6667, 0.8333, 0.49], ["N", 0.5, 0.0, 0.49], ["N", 0.6667, 0.3333, 0.49], ["N", 0.8333, 0.6667, 0.49], ["N", 0.8333, 0.1667, 0.49], ["Ga", 0.0, 0.5, 0.4514], ["Ga", 0.1667, 0.8333, 0.4514], ["Ga", 0.0, 0.0, 0.4514], ["Ga", 0.1667, 0.3333, 0.4514], ["Ga", 0.3333, 0.6667, 0.4514], ["Ga", 0.3333, 0.1667, 0.4514], ["Ga", 0.5, 0.5, 0.4514], ["Ga", 0.6667, 0.8333, 0.4514], ["Ga", 0.5, 0.0, 0.4514], ["Ga", 0.6667, 0.3333, 0.4514], ["Ga", 0.8333, 0.6667, 0.4514], ["Ga", 0.8333, 0.1667, 0.4514], ["N", 0.1667, 0.6667, 0.4388], ["N", 0.3333, 1.0, 0.4388], ["N", 0.1667, 0.1667, 0.4388], ["N", 0.3333, 0.5, 0.4388], ["N", 0.5, 0.8333, 0.4388], ["N", 0.5, 0.3333, 0.4388], ["N", 0.6667, 0.6667, 0.4388], ["N", 0.8333, 1.0, 0.4388], ["N", 0.6667, 0.1667, 0.4388], ["N", 0.8333, 0.5, 0.4388], ["N", 0.0, 0.8333, 0.4388], ["N", 1.0, 0.3333, 0.4388], ["Ga", 0.1667, 0.6667, 0.4001], ["Ga", 0.3333, 1.0, 0.4001], ["Ga", 0.1667, 0.1667, 0.4001], ["Ga", 0.3333, 0.5, 0.4001], ["Ga", 0.5, 0.8333, 0.4001], ["Ga", 0.5, 0.3333, 0.4001], ["Ga", 0.6667, 0.6667, 0.4001], ["Ga", 0.8333, 1.0, 0.4001], ["Ga", 0.6667, 0.1667, 0.4001], ["Ga", 0.8333, 0.5, 0.4001], ["Ga", 0.0, 0.8333, 0.4001], ["Ga", 1.0, 0.3333, 0.4001], ["N", 0.0, 0.5, 0.3875], ["N", 0.1667, 0.8333, 0.3875], ["N", 0.0, 0.0, 0.3875], ["N", 0.1667, 0.3333, 0.3875], ["N", 0.3333, 0.6667, 0.3875], ["N", 0.3333, 0.1667, 0.3875], ["N", 0.5, 0.5, 0.3875], ["N", 0.6667, 0.8333, 0.3875], ["N", 0.5, 0.0, 0.3875], ["N", 0.6667, 0.3333, 0.3875], ["N", 0.8333, 0.6667, 0.3875], ["N", 0.8333, 0.1667, 0.3875], ["Ga", 0.0, 0.5, 0.3488], ["Ga", 0.1667, 0.8333, 0.3488], ["Ga", 0.0, 0.0, 0.3488], ["Ga", 0.1667, 0.3333, 0.3488], ["Ga", 0.3333, 0.6667, 0.3488], ["Ga", 0.3333, 0.1667, 0.3488], ["Ga", 0.5, 0.5, 0.3488], ["Ga", 0.6667, 0.8333, 0.3488], ["Ga", 0.5, 0.0, 0.3488], ["Ga", 0.6667, 0.3333, 0.3488], ["Ga", 0.8333, 0.6667, 0.3488], ["Ga", 0.8333, 0.1667, 0.3488], ["N", 0.1667, 0.6667, 0.3362], ["N", 0.3333, 1.0, 0.3362], ["N", 0.1667, 0.1667, 0.3362], ["N", 0.3333, 0.5, 0.3362], ["N", 0.5, 0.8333, 0.3362], ["N", 0.5, 0.3333, 0.3362], ["N", 0.6667, 0.6667, 0.3362], ["N", 0.8333, 1.0, 0.3362], ["N", 0.6667, 0.1667, 0.3362], ["N", 0.8333, 0.5, 0.3362], ["N", 0.0, 0.8333, 0.3362], ["N", 1.0, 0.3333, 0.3362], ["H", 0.3333, 1.0, 0.3161], ["H", 0.1667, 0.1667, 0.3161], ["H", 0.3333, 0.5, 0.3161], ["H", 0.5, 0.8333, 0.3161], ["H", 0.6667, 0.6667, 0.3161], ["H", 0.6667, 0.1667, 0.3161], ["H", 0.8333, 0.5, 0.3161], ["H", 0.0, 0.8333, 0.3161], ["H", 1.0, 0.3333, 0.3161], ["Ga", 0.0037, 0.5025, 0.9978], ["Ga", 0.167, 0.8385, 0.9969], ["Ga", 0.0017, 0.0008, 0.0005], ["Ga", 0.1756, 0.3354, 0.9987], ["Ga", 0.3327, 0.6645, 0.0006], ["Ga", 0.3373, 0.1674, 0.0001], ["Ga", 0.5031, 0.5024, 0.0007], ["Ga", 0.6642, 0.8318, 0.9977], ["Ga", 0.496, 0.9949, 0.0002], ["Ga", 0.6713, 0.333, 0.0004], ["Ga", 0.8352, 0.665, 0.9999], ["Ga", 0.8315, 0.1668, 0.0062], ["N", 0.1664, 0.669, 0.0115], ["N", 0.3328, 0.0006, 0.0128], ["N", 0.1697, 0.1668, 0.0123], ["N", 0.3351, 0.4999, 0.0135], ["N", 0.5012, 0.8316, 0.0125], ["N", 0.5038, 0.3347, 0.0125], ["N", 0.6697, 0.6696, 0.0126], ["N", 0.8313, 0.9985, 0.0123], ["N", 0.6636, 0.1627, 0.0139], ["N", 0.8381, 0.4997, 0.0126], ["N", 0.0004, 0.8339, 0.0126], ["N", 0.0039, 0.3343, 0.0111], ["Ga", 0.1665, 0.6679, 0.0503], ["Ga", 0.3323, 0.9995, 0.0509], ["Ga", 0.1675, 0.1668, 0.0509], ["Ga", 0.3338, 0.5002, 0.0514], ["Ga", 0.5006, 0.833, 0.0509], ["Ga", 0.5002, 0.3336, 0.0511], ["Ga", 0.6673, 0.6673, 0.0509], ["Ga", 0.8325, 0.9975, 0.0515], ["Ga", 0.6643, 0.1659, 0.0522], ["Ga", 0.8344, 0.5006, 0.051], ["Ga", 0.0007, 0.8329, 0.0508], ["Ga", 0.0028, 0.336, 0.0512], ["N", 0.0, 0.5, 0.0639], ["N", 0.1667, 0.8333, 0.0639], ["N", 0.0, 0.0, 0.0639], ["N", 0.1667, 0.3333, 0.0639], ["N", 0.3333, 0.6667, 0.0639], ["N", 0.3333, 0.1667, 0.0639], ["N", 0.5, 0.5, 0.0639], ["N", 0.6667, 0.8333, 0.0639], ["N", 0.5, 0.0, 0.0639], ["N", 0.6667, 0.3333, 0.0639], ["N", 0.8333, 0.6667, 0.0639], ["N", 0.8333, 0.1667, 0.0639], ["Ga", 0.0, 0.5, 0.1026], ["Ga", 0.1667, 0.8333, 0.1026], ["Ga", 0.0, 0.0, 0.1026], ["Ga", 0.1667, 0.3333, 0.1026], ["Ga", 0.3333, 0.6667, 0.1026], ["Ga", 0.3333, 0.1667, 0.1026], ["Ga", 0.5, 0.5, 0.1026], ["Ga", 0.6667, 0.8333, 0.1026], ["Ga", 0.5, 0.0, 0.1026], ["Ga", 0.6667, 0.3333, 0.1026], ["Ga", 0.8333, 0.6667, 0.1026], ["Ga", 0.8333, 0.1667, 0.1026], ["N", 0.1667, 0.6667, 0.1152], ["N", 0.3333, 1.0, 0.1152], ["N", 0.1667, 0.1667, 0.1152], ["N", 0.3333, 0.5, 0.1152], ["N", 0.5, 0.8333, 0.1152], ["N", 0.5, 0.3333, 0.1152], ["N", 0.6667, 0.6667, 0.1152], ["N", 0.8333, 1.0, 0.1152], ["N", 0.6667, 0.1667, 0.1152], ["N", 0.8333, 0.5, 0.1152], ["N", 0.0, 0.8333, 0.1152], ["N", 1.0, 0.3333, 0.1152], ["Ga", 0.1667, 0.6667, 0.1538], ["Ga", 0.3333, 1.0, 0.1538], ["Ga", 0.1667, 0.1667, 0.1538], ["Ga", 0.3333, 0.5, 0.1538], ["Ga", 0.5, 0.8333, 0.1538], ["Ga", 0.5, 0.3333, 0.1538], ["Ga", 0.6667, 0.6667, 0.1538], ["Ga", 0.8333, 1.0, 0.1538], ["Ga", 0.6667, 0.1667, 0.1538], ["Ga", 0.8333, 0.5, 0.1538], ["Ga", 0.0, 0.8333, 0.1538], ["Ga", 1.0, 0.3333, 0.1538], ["N", 0.0, 0.5, 0.1665], ["N", 0.1667, 0.8333, 0.1665], ["N", 0.0, 0.0, 0.1665], ["N", 0.1667, 0.3333, 0.1665], ["N", 0.3333, 0.6667, 0.1665], ["N", 0.3333, 0.1667, 0.1665], ["N", 0.5, 0.5, 0.1665], ["N", 0.6667, 0.8333, 0.1665], ["N", 0.5, 0.0, 0.1665], ["N", 0.6667, 0.3333, 0.1665], ["N", 0.8333, 0.6667, 0.1665], ["N", 0.8333, 0.1667, 0.1665], ["Ga", 0.0, 0.5, 0.2051], ["Ga", 0.1667, 0.8333, 0.2051], ["Ga", 0.0, 0.0, 0.2051], ["Ga", 0.1667, 0.3333, 0.2051], ["Ga", 0.3333, 0.6667, 0.2051], ["Ga", 0.3333, 0.1667, 0.2051], ["Ga", 0.5, 0.5, 0.2051], ["Ga", 0.6667, 0.8333, 0.2051], ["Ga", 0.5, 0.0, 0.2051], ["Ga", 0.6667, 0.3333, 0.2051], ["Ga", 0.8333, 0.6667, 0.2051], ["Ga", 0.8333, 0.1667, 0.2051], ["N", 0.1667, 0.6667, 0.2177], ["N", 0.3333, 1.0, 0.2177], ["N", 0.1667, 0.1667, 0.2177], ["N", 0.3333, 0.5, 0.2177], ["N", 0.5, 0.8333, 0.2177], ["N", 0.5, 0.3333, 0.2177], ["N", 0.6667, 0.6667, 0.2177], ["N", 0.8333, 1.0, 0.2177], ["N", 0.6667, 0.1667, 0.2177], ["N", 0.8333, 0.5, 0.2177], ["N", 0.0, 0.8333, 0.2177], ["N", 1.0, 0.3333, 0.2177], ["H", 0.3333, 1.0, 0.2379], ["H", 0.1667, 0.1667, 0.2379], ["H", 0.3333, 0.5, 0.2379], ["H", 0.5, 0.8333, 0.2379], ["H", 0.6667, 0.6667, 0.2379], ["H", 0.6667, 0.1667, 0.2379], ["H", 0.8333, 0.5, 0.2379], ["H", 0.0, 0.8333, 0.2379], ["H", 1.0, 0.3333, 0.2379], ["N", 0.9829, 0.4989, 0.5915], ["Sn", 0.8784, 0.0187, 0.8888], ["Sn", 0.5296, 0.1617, 0.9458], ["Ca", 0.4367, 0.4445, 0.7245], ["Sn", 0.6455, 0.3032, 0.8926], ["O", 0.9055, 0.0772, 0.7067], ["O", 0.0035, 0.025, 0.7566], ["O", 0.4987, 0.0455, 0.6977], ["Sn", 0.2706, 0.8598, 0.8493], ["O", 0.2589, 0.2354, 0.6444], ["O", 0.7648, 0.0997, 0.8244], ["O", 0.8488, 0.3031, 0.6973], ["Ca", 0.2609, 0.4176, 0.8856], ["O", 0.1696, 0.8598, 0.9615], ["Sn", 0.3392, 0.6198, 0.6883], ["O", 0.9817, 0.2754, 0.7564], ["O", 0.8799, 0.8462, 0.6428], ["Sn", 0.9267, 0.4047, 0.7776], ["Sn", 0.9588, 0.3226, 0.6107], ["O", 0.207, 0.241, 0.9156], ["O", 0.2963, 0.9234, 0.7533], ["O", 0.7867, 0.4391, 0.7998], ["O", 0.0802, 0.9234, 0.7037], ["O", 0.1274, 0.4996, 0.9042], ["O", 0.6938, 0.6026, 0.8287], ["Sn", 0.4006, 0.9282, 0.6656], ["N", 0.236, 0.9496, 0.6584], ["Ca", 0.198, 0.7058, 0.9374], ["O", 0.1946, 0.3341, 0.9631], ["O", 0.1357, 0.3276, 0.5913], ["O", 0.6717, 0.8257, 0.5903], ["Ca", 0.8375, 0.0445, 0.7834], ["O", 0.0966, 0.7495, 0.9008], ["N", 0.9381, 0.9602, 0.8549], ["N", 0.4799, 0.9403, 0.8535], ["O", 0.0028, 0.9971, 0.5901], ["O", 0.8231, 0.331, 0.6382], ["O", 0.1578, 0.8427, 0.5908], ["Ca", 0.6568, 0.2455, 0.6715], ["Ca", 0.528, 0.8614, 0.6158], ["N", 0.3272, 0.6702, 0.5968], ["Ca", 0.7768, 0.5494, 0.7231], ["N", 0.5963, 0.1186, 0.9103], ["O", 0.6077, 0.5215, 0.7561], ["Ca", 0.0369, 0.3208, 0.9326], ["O", 0.5446, 0.0594, 0.6397], ["Sn", 0.1497, 0.6741, 0.6066], ["N", 0.2032, 0.9823, 0.8648], ["Sn", 0.8285, 0.4914, 0.9452], ["O", 0.5659, 0.4007, 0.6933], ["Ca", 0.3173, 0.067, 0.7174], ["Sn", 0.8359, 0.1936, 0.7282], ["O", 0.8769, 0.6293, 0.6822], ["Ca", 0.6006, 0.8975, 0.7073], ["O", 0.6937, 0.016, 0.747], ["Ca", 0.0917, 0.2224, 0.6722], ["O", 0.5067, 0.3035, 0.9198], ["O", 0.0738, 0.6005, 0.7718], ["Sn", 0.3647, 0.3539, 0.9405], ["Ca", 0.1594, 0.025, 0.937], ["O", 0.4122, 0.7526, 0.7868], ["O", 0.1909, 0.6562, 0.8536], ["Sn", 0.7753, 0.4867, 0.8384], ["O", 0.5026, 0.0106, 0.5891], ["Ca", 0.709, 0.6911, 0.6695], ["Sn", 0.4857, 0.6824, 0.9425], ["Ca", 0.9875, 0.4688, 0.6687], ["O", 0.523, 0.1117, 0.7983], ["Ca", 0.7048, 0.8117, 0.8355], ["O", 0.6766, 0.8864, 0.8824], ["O", 0.4985, 0.5111, 0.9644], ["Sn", 0.5335, 0.935, 0.8928], ["Ca", 0.9684, 0.266, 0.8436], ["O", 0.5273, 0.556, 0.6422], ["Ca", 0.7935, 0.4971, 0.6188], ["O", 0.3586, 0.1706, 0.5918], ["O", 0.1837, 0.2833, 0.8497], ["N", 0.8282, 0.4684, 0.9054], ["O", 0.9142, 0.7476, 0.7484], ["Sn", 0.4385, 0.3755, 0.6616], ["Ca", 0.7715, 0.645, 0.7853], ["N", 0.6673, 0.8333, 0.9589], ["O", 0.9331, 0.6628, 0.8577], ["Sn", 0.8402, 0.8357, 0.6055], ["O", 0.9063, 0.4206, 0.8529], ["O", 0.0868, 0.3736, 0.6425], ["Ca", 0.0964, 0.8995, 0.7757], ["O", 0.7243, 0.7746, 0.7119], ["O", 0.8194, 0.6647, 0.5895], ["N", 0.4673, 0.7869, 0.6644], ["O", 0.4278, 0.5281, 0.9165], ["O", 0.4169, 0.7797, 0.9159], ["O", 0.042, 0.3759, 0.8049], ["Sn", 0.5276, 0.1767, 0.6098], ["Ca", 0.1815, 0.0392, 0.6191], ["Sn", 0.9185, 0.9078, 0.7247], ["O", 0.9298, 0.211, 0.8921], ["O", 0.8244, 0.1543, 0.5912], ["N", 0.4104, 0.6765, 0.7258], ["O", 0.7335, 0.8237, 0.7923], ["Ca", 0.2981, 0.4598, 0.6206], ["O", 0.9854, 0.9989, 0.9643], ["Ca", 0.2148, 0.6962, 0.737], ["O", 0.0435, 0.654, 0.64], ["Sn", 0.4013, 0.9213, 0.7843], ["Sn", 0.142, 0.0942, 0.8412], ["N", 0.3004, 0.4199, 0.6861], ["Sn", 0.0035, 0.8365, 0.8791], ["Sn", 0.0691, 0.7799, 0.6736], ["O", 0.2378, 0.8517, 0.8097], ["O", 0.0048, 0.4989, 0.9603], ["O", 0.1643, 0.6672, 0.6926], ["N", 0.6985, 0.3131, 0.9644], ["Ca", 0.5726, 0.7346, 0.7593], ["O", 0.1437, 0.0872, 0.8028], ["O", 0.3588, 0.1826, 0.9623], ["Sn", 0.6093, 0.1271, 0.8347], ["O", 0.4878, 0.9911, 0.9645], ["O", 0.7729, 0.3347, 0.7496], ["Ca", 0.1673, 0.232, 0.7688], ["O", 0.3505, 0.2379, 0.7466], ["Sn", 0.018, 0.5589, 0.8819], ["Ca", 0.5626, 0.3048, 0.769], ["N", 0.9328, 0.8995, 0.9114], ["Sn", 0.8373, 0.823, 0.9469], ["N", 0.6088, 0.2947, 0.8525], ["O", 0.555, 0.3125, 0.6395], ["N", 0.8378, 0.6581, 0.9625], ["O", 0.6666, 0.3352, 0.5886], ["Ca", 0.1971, 0.6067, 0.8087], ["O", 0.3281, 0.6551, 0.9647]]}, "definitions": "The barrier for holes is the channel's valence edge less the insulator's, and that for electrons is the insulator's conduction edge less the channel's. By our own rule, the glass's valence edge passes over one filled level for every 20 anions, which in oxides usually puts it 0.2 to 0.7 eV under the highest, and with nitrogen can put it further. Its conduction edge passes over up to as many empty levels that are spread over fewer than ten atoms.", "notes_on_the_results": {"known_limit": "Against 12 measured cases on GaN and SiC, ten of this method's conduction edges were within about 0.8 eV, as often high as low. MgO's was about 3 eV too low, and that of an oxide of Al and Ti 1.5 eV too high. So a change in the barrier for electrons between insulators was no better than predicting none. "}, "run_times": ["r²SCAN and HSE06 on the channel's crystal (4 atoms): 11 s on 16 vCPUs (Intel Xeon).", "melt, quench and vibrations of the glass with PET-MAD, 6 runs (113 atoms): 932 to 2,906 s each on 4 vCPUs (AMD EPYC, Intel Xeon).", "r²SCAN relaxation of the glass in the DFT code, 5 runs (113 atoms): 173 to 2,015 s each on 16 vCPUs (Intel Xeon).", "levels of the glass in the DFT code, once with HSE06 and twice with dielectric-dependent PBE0, 4 runs (113 atoms): 506 to 1,066 s each on 16 vCPUs (Intel Xeon).", "r²SCAN relaxation of the glass in the DFT code, with no result: 628 s on 16 vCPUs (Intel Xeon).", "melt and quench of the insulator on the channel with PET-MAD, 10 runs (299 atoms): 781 to 2,345 s each on 16 vCPUs (AMD EPYC, Intel Xeon).", "r²SCAN relaxation of the stack in the DFT code, 10 runs (389 atoms): 481 to 2,051 s each on 16 vCPUs (Intel Xeon)."]}